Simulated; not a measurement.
{"formula": "SmZn2Al2", "space_group": "I4/mmm", "property": "surface energy and work function", "of": {"face": "(0 0 1)", "terminations": ["Sm, with Zn at 1.20 Å beneath it as cut", "Zn, with 2 Al at 1.52 Å beneath it as cut"]}, "method": {"name": "r²SCAN on a slab", "program": "our DFT code", "known_error": "In our r²SCAN tests, work functions were 0.2 eV too low on average and up to 0.7 (37 faces of 16 crystals), and five elements' mean surface energies within 21% of measurement; compounds' are untested."}, "notes": ["The surface stress is rough: in our test on one face of a metal, it went from 0.8 to 1.9 N/m with the mesh and the thickness.", "The cut breaks 23.4 Sm–Al (3.41 Å), 23.4 Sm–Zn (3.16 Å) and 5.9 Zn–Zn (2.40 Å) bonds per nm², for the two new faces together.", "The slab's two sides differ, so its energy and stress are their means, and any pair of numbers is in the order of the terminations.", "The slab is bare and stoichiometric. A learned potential (PET-OMat) chose its cut and starting positions, from which r²SCAN relaxed it, with its middle held. A reconstruction may have been missed, and no other thickness was tried.", "The remaining notes are on the crystal's structure and ground state.", "Sm is calculated as trivalent, with its 4f electrons held in the core, so their moment and levels are left out. Its PAW file is pslibrary's, regenerated with an added f projector that was set by agreement with VASP."], "structure": {"cell": {"a": 4.134, "c": 10.87}, "sites": [["Sm", "2a", 0, 0, 0], ["Zn", "4e", 0, 0, 0.3897], ["Al", "4d", 0, 0.5, 0.25]], "relaxed_in": "r²SCAN", "starting_structure": "a calculated one from the Materials Project", "slab": {"atoms": 15, "thickness_A": 16.3, "surface_cell": {"a": 4.13, "b": 4.13, "gamma": 90.0}}}, "values": {"mean_surface_energy_J_per_m2": 1.56, "work_function_eV": [2.77, 3.91], "mean_tensile_surface_stress_averaged_over_directions_N_per_m": 0.2, "outer_atoms_move_out_from_slab_middle_A": [{"Sm": -0.31}, {"Zn": -0.08}]}, "ground_state": {"method": "r²SCAN", "program": "our DFT code", "energy_above_hull_meV_per_atom": 0, "magnetic_order_without_4f_moments": "none"}, "notes_on_the_results": {"notes": ["Another cut of this face gives 1.7 J/m²."]}, "run_times": {"this_property": ["The learned potential PET-OMat, first guess at the structure, which DFT may not use (5 atoms): 10 s on 4 vCPUs (AMD EPYC).", "The learned potential PET-OMat, screening and relaxations of candidate slabs, 3 runs (at most 112 atoms): from 35 s (1 face) to 2.2 min (12 faces) on 16 vCPUs (AMD EPYC), summing to 3.5 min.", "Our DFT code, r²SCAN relaxation in a fixed cell, 5 runs (cell with vacuum): from 15 s (15 atoms, 81 k-points, 4 steps) to 54 s (40 atoms, 36 k-points, 5 steps) on 16 vCPUs (AMD EPYC), summing to 2.7 min.", "Our DFT code, r²SCAN single point, 6 runs: from 19 s (10 atoms, 1,190 k-points) to 51 s (40 atoms, 70 k-points, cell with vacuum) on 16 vCPUs (AMD EPYC), summing to 3.6 min.", "Our DFT code, r²SCAN single point, 4 runs: from 45 s (5 atoms, 2,352 k-points) to 73 s (5 atoms, 2,340 k-points) on 4 vCPUs (AMD EPYC), summing to 4.0 min.", "Together these used 2.9 vCPU-hours.", "These runs were for 5 cuts of its faces together."]}}